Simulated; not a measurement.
{"formula": "Ti6NSe2", "space_group": "C2/m", "property": "electric field gradients and quadrupole couplings", "method": {"name": "r²SCAN", "program": "dft", "known_error": "In our tests on 74 crystals, 83 quadrupole couplings of various elements lay typically 10% from the measured ones, and within 25% four times in five, though small ones can be far off."}, "notes": ["The gradients are for atoms at rest. Vzz is the tensor's principal value of largest size. A coupling is the size of eQVzz/h, for the isotope's tabulated quadrupole moment Q (Stone, IAEA, INDC(NDS)-0833, 2021). A site's number counts its element's sites in the structure's order."], "caution": "Some of these results are doubtful; see the notes after them.", "structure": {"cell": {"a": 10.227, "b": 3.289, "c": 7.814, "beta": 91.18}, "sites": [["Ti", "4i", 0.0435, 0, 0.7386], ["Ti", "4i", 0.3605, 0, 0.5581], ["Ti", "4i", 0.3733, 0, 0.9574], ["N", "2a", 0, 0, 0], ["Se", "4i", 0.2542, 0, 0.2465]], "relaxed_in": "r²SCAN", "starting_structure": "a calculated one from the Alexandria database"}, "values": {"sites": {"Ti1": {"Vzz_1e21_V_per_m2": 6.65, "asymmetry": 0.53, "isotope": "49Ti", "quadrupole_coupling_size_MHz": 39.7, "highest_NQR_line_MHz": 8.26}, "Ti2": {"Vzz_1e21_V_per_m2": -1.64, "asymmetry": 0.12, "isotope": "49Ti", "quadrupole_coupling_size_MHz": 9.81, "highest_NQR_line_MHz": 2.1}, "Ti3": {"Vzz_1e21_V_per_m2": -1.8, "asymmetry": 0.58, "isotope": "49Ti", "quadrupole_coupling_size_MHz": 10.8, "highest_NQR_line_MHz": 2.22}, "N": {"Vzz_1e21_V_per_m2": 0.9, "asymmetry": 0.13, "Vzz_axis": "along b", "isotope": "14N", "quadrupole_coupling_size_MHz": 0.445, "highest_NQR_line_MHz": 0.347}, "Se": {"Vzz_1e21_V_per_m2": -6.48, "asymmetry": 0.76}}}, "ground_state": {"method": "r²SCAN", "program": "dft", "energy_above_hull_meV_per_atom": 45, "magnetic_order": "none"}, "notes_on_the_results": {"notes": ["By Löwdin's projections, N's p orbital along the axis of Vzz holds 1.40 electrons, and the two across it 1.44 each on average. These counts move charge from anions to cations, so they compare only between sites with like neighbours, and to about 0.03 electron. In our tests an imbalance of under 0.2 electron followed the gradient poorly.", "At Ti1, Ti2, Ti3 and Se, a coarser mesh of k-points may change the gradient by up to a quarter, or by 0.04 × 10²¹ V/m² where it is small."]}, "run_times": {"this_property": ["r²SCAN single point with electric field gradients, 2 runs (9 atoms): 21 s (1,470 k-points) and 95 s (3,024 k-points) on 16 vCPUs (Intel Xeon).", "r²SCAN single point (9 atoms, 750 k-points): 20 s on 16 vCPUs (Intel Xeon).", "Together these used 36 vCPU-minutes."]}}